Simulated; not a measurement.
{"material": "amorphous SiO₂/largely crystalline HfO₂ with an oxide layer of 75% La and 25% B", "family": "dipole layers between amorphous silica and largely crystalline hafnia", "design": {"dopant": "B", "codopant": "La", "share": 75}, "added_cations_1e14_per_cm2": {"B": 1.81, "La": 5.44}, "method": "Learned potentials made this structure. NEP89 quenched the two films, and PET-MAD relaxed them, and then, with every mass set to 25 u, melted the middle of the stack at 5000 K, held it at 3200 K for 4.5 ps, cooled it to 1400 K in 9 ps and then to 100 K, and relaxed it. r²SCAN at 500 eV (PAW, Γ point, dipole correction) then relaxed it for up to 12 steps, towards 0.12 eV/Å. Atoms tagged 0 stayed where the potentials put them, and those tagged 2 moved as one body. The undoped stacks' and crystalline oxides' values were calculated beforehand in the DFT code, with the same PAW files. A threshold shift is the vacuum step of a blank, which is the same stack with a layer of HfO₂, less this stack's.", "check_against_measurements": "This method missed its check: for six elements, differences between mean shifts were 0.32 V off, where 0.25 was allowed and predicting no change gives 0.44. That supports a large change's direction, and not its size. The other quantities are unchecked.", "limits": "There is no silicon channel, gate metal or fixed charge, and the layer was put at the interface by hand. The potentials have no explicit long-range electrostatics. PET-MAD's energies favour large dipoles more than r²SCAN's do, so it probably exaggerates differences between layers. The slab's free faces can set its gap. The melt's height is fixed by an assumed volume for each oxide, which the added thickness mostly repeats.", "note": "This is one small glass. Its step scatters from glass to glass by 0.6 to 1.2 V, depending on the layer, so only the mean of many is a prediction. A state's shares are as the DFT code divides it among the atoms, and another division would give other shares.", "zero_of_the_shifts": "The blank only adds HfO₂ to HfO₂, which should shift nothing, yet its vacuum step lies 0.26 ± 0.05 V from that of the stack with no layer, for an unknown cause. So the zero of these shifts is unsure by about that much, and those from the blank were mostly more negative than the measured ones.", "threshold_shift_of_all_cells_V": {"mean": -0.609, "standard_error": 0.068, "cells": 127, "mean_from_the_stack_with_no_layer": -0.345}, "r2SCAN": {"vacuum_step_hafnia_less_silica_eV": -3.059, "slab_gap_eV": 1.858, "highest_filled_state_shares": {"Si": 0.07, "O": 0.92, "Hf": 0.0, "La": 0.0, "B": 0.0}, "lowest_empty_state_shares": {"Si": 0.0, "O": 0.4, "Hf": 0.6, "La": 0.0, "B": 0.0}, "threshold_shift_V": 0.754, "largest_force_left_eV_per_angstrom": 0.11, "dopants": {"B": {"effective_coordination_number": 2.88, "oxygen_bond_angstrom": 1.371, "share_of_its_oxygens_on_Si": 0.2, "share_of_its_oxygens_on_Hf": 0.4}, "La": {"effective_coordination_number": 4.94, "oxygen_bond_angstrom": 2.39, "share_of_its_oxygens_on_Si": 0.54, "share_of_its_oxygens_on_Hf": 0.33}}, "Si_O_Si_bridges": 42, "oxygens_on_one_Si": 12, "O_O_bonds": 0}, "structure_from_the_learned_potentials": {"cell_angstrom": [10.5, 10.5, 29.0], "elements": "Si O Si Si Si O O Si O O Si O O O O O Si O Si O O O O Si O Si Si O O O O Si O O O Si Si Si O O O Si Si Si Si O Si O O O O O O Si O O Si O O O O O O O O O Si O O Si O O Hf Hf O O O O Hf O Hf O O O O O O O Hf O O O O Hf Hf O O O Hf Hf O O Hf Hf O O O Hf O O O O O O O Hf Hf O Hf O O O O O O O O Hf O Hf O Hf Hf O O Hf O Hf O Hf O Hf Hf O La La O O O La O La B O La O O O O O O O La B", "tags": "00010100000110000111010101100011010000111011011010101100001101001110101121222121112211121121222212212221221122112221221111221112121121122122111111111111111111111111", "positions_angstrom": [[4.517, 4.554, 6.055], [3.075, 4.313, 6.748], [4.161, 9.939, 6.072], [8.148, 7.089, 12.098], [8.043, 7.101, 6.138], [4.09, 0.708, 10.119], [4.951, 3.144, 5.398], [3.866, 0.668, 8.553], [1.1, 3.578, 8.415], [8.564, 9.489, 8.504], [5.426, 1.963, 6.416], [10.388, 9.889, 10.678], [0.333, 3.774, 12.605], [9.339, 2.092, 8.143], [1.422, 2.11, 6.308], [8.844, 5.83, 5.541], [1.598, 0.598, 6.888], [5.478, 7.208, 15.48], [5.314, 0.892, 11.148], [8.429, 8.257, 10.984], [9.036, 8.365, 6.2], [4.556, 4.963, 11.511], [6.899, 2.22, 6.981], [1.479, 2.63, 12.803], [2.257, 0.732, 8.367], [5.295, 6.305, 11.029], [9.492, 8.668, 9.741], [7.51, 6.721, 7.635], [4.508, 1.939, 7.769], [8.569, 0.456, 6.246], [2.42, 9.368, 11.912], [0.939, 10.07, 11.935], [5.689, 4.797, 7.162], [10.405, 5.287, 16.679], [2.621, 10.382, 5.853], [6.006, 6.187, 7.934], [9.541, 4.578, 6.257], [8.461, 1.982, 6.762], [4.324, 7.627, 11.188], [5.705, 6.118, 9.493], [10.441, 7.587, 9.207], [9.264, 9.726, 7.036], [4.304, 3.615, 12.388], [9.311, 1.202, 16.596], [1.624, 3.633, 6.862], [7.542, 0.849, 13.348], [0.289, 9.576, 14.89], [5.227, 0.574, 5.6], [9.199, 5.823, 11.92], [0.638, 4.596, 5.998], [2.792, 3.162, 12.036], [5.017, 7.252, 7.213], [1.801, 9.883, 15.343], [3.939, 8.848, 12.17], [9.304, 4.631, 7.89], [4.519, 5.859, 5.064], [5.155, 7.275, 5.587], [0.322, 10.137, 7.081], [8.132, 7.614, 13.636], [4.976, 10.124, 12.177], [6.736, 7.377, 5.203], [2.253, 2.606, 18.156], [4.384, 8.617, 5.166], [4.37, 9.854, 7.712], [0.165, 9.508, 13.256], [9.628, 3.546, 10.346], [9.454, 4.23, 11.876], [8.979, 3.137, 5.74], [4.38, 8.323, 13.691], [10.008, 3.449, 8.775], [5.25, 2.341, 11.884], [8.252, 3.38, 12.514], [3.749, 2.904, 22.416], [1.952, 6.41, 19.798], [8.992, 1.493, 21.93], [3.751, 1.531, 23.89], [2.002, 4.022, 22.114], [3.746, 5.375, 20.163], [0.25, 2.907, 22.411], [7.163, 2.597, 20.267], [5.563, 1.173, 19.798], [9.26, 0.201, 17.984], [5.498, 1.493, 21.93], [3.747, 6.791, 23.861], [5.396, 10.071, 18.332], [0.237, 7.905, 20.314], [7.409, 0.168, 19.758], [2.004, 9.278, 22.102], [5.595, 6.39, 19.727], [3.736, 2.645, 20.33], [7.25, 4.352, 23.934], [0.147, 5.4, 19.595], [3.746, 4.349, 23.936], [0.253, 8.162, 22.382], [5.498, 5.5, 23.5], [8.998, 4.019, 22.119], [9.082, 7.924, 18.329], [3.756, 9.588, 23.92], [9.003, 0.237, 23.508], [0.218, 9.253, 18.731], [5.498, 4.019, 22.124], [0.252, 4.352, 23.929], [7.252, 8.158, 22.386], [3.78, 3.885, 18.765], [0.249, 6.791, 23.854], [5.495, 6.746, 21.908], [5.959, 7.463, 17.895], [9.009, 6.563, 19.851], [5.507, 9.276, 22.105], [2.002, 6.751, 21.904], [10.416, 8.132, 15.581], [5.361, 2.475, 18.223], [7.247, 1.534, 23.891], [0.254, 9.589, 23.92], [0.252, 1.533, 23.881], [8.996, 1.568, 19.821], [3.754, 8.159, 22.384], [7.247, 6.792, 23.862], [7.076, 3.745, 17.98], [3.699, 0.184, 20.089], [2.243, 5.158, 18.1], [1.797, 2.339, 14.332], [8.994, 6.748, 21.905], [7.256, 9.588, 23.925], [7.46, 5.366, 19.424], [1.932, 10.391, 18.23], [0.19, 0.147, 20.114], [2.001, 5.5, 23.493], [6.63, 6.519, 11.898], [7.247, 2.905, 22.417], [0.359, 2.664, 20.201], [7.273, 9.163, 18.345], [8.999, 5.499, 23.495], [3.852, 7.854, 20.109], [7.169, 7.858, 20.175], [5.505, 0.237, 23.509], [2.006, 1.495, 21.928], [0.369, 3.859, 17.975], [9.002, 9.276, 22.103], [2.005, 0.237, 23.506], [8.978, 3.223, 18.573], [1.962, 1.339, 19.814], [3.568, 9.217, 18.674], [5.34, 5.004, 18.222], [1.747, 6.751, 16.192], [6.725, 2.812, 14.418], [7.49, 8.987, 16.401], [5.106, 0.989, 15.12], [0.068, 2.199, 16.811], [2.967, 1.294, 15.845], [7.351, 4.627, 16.282], [8.604, 1.173, 11.439], [5.128, 7.562, 16.774], [7.849, 1.888, 16.505], [6.445, 9.768, 14.445], [1.775, 7.869, 18.372], [3.337, 6.397, 14.642], [4.74, 3.804, 13.909], [6.719, 0.726, 10.447], [9.686, 0.193, 15.373], [3.902, 8.102, 16.942], [0.963, 1.217, 12.066], [8.394, 6.781, 15.808], [4.337, 7.233, 14.559]]}, "structure_after_r2SCAN": {"cell_angstrom": [10.5, 10.5, 29.0], "elements": "Si O Si Si Si O O Si O O Si O O O O O Si O Si O O O O Si O Si Si O O O O Si O O O Si Si Si O O O Si Si Si Si O Si O O O O O O Si O O Si O O O O O O O O O Si O O Si O O Hf Hf O O O O Hf O Hf O O O O O O O Hf O O O O Hf Hf O O O Hf Hf O O Hf Hf O O O Hf O O O O O O O Hf Hf O Hf O O O O O O O O Hf O Hf O Hf Hf O O Hf O Hf O Hf O Hf Hf O La La O O O La O La B O La O O O O O O O La B", "tags": "00010100000110000111010101100011010000111011011010101100001101001110101121222121112211121121222212212221221122112221221111221112121121122122111111111111111111111111", "positions_angstrom": [[4.517, 4.554, 6.055], [3.075, 4.313, 6.748], [4.161, 9.939, 6.072], [8.202, 6.999, 11.988], [8.043, 7.101, 6.138], [4.047, 0.738, 10.122], [4.951, 3.144, 5.398], [3.866, 0.668, 8.553], [1.1, 3.578, 8.415], [8.564, 9.489, 8.504], [5.426, 1.963, 6.416], [10.439, 9.746, 10.518], [0.362, 3.688, 12.556], [9.339, 2.092, 8.143], [1.422, 2.11, 6.308], [8.844, 5.83, 5.541], [1.598, 0.598, 6.888], [5.638, 7.053, 15.209], [5.356, 0.824, 11.045], [8.45, 8.16, 10.88], [9.036, 8.365, 6.2], [4.671, 4.825, 11.616], [6.899, 2.22, 6.981], [1.48, 2.499, 12.644], [2.257, 0.732, 8.367], [5.319, 6.17, 11.019], [9.504, 8.544, 9.618], [7.51, 6.721, 7.635], [4.508, 1.939, 7.769], [8.569, 0.456, 6.246], [2.506, 9.334, 11.751], [0.991, 9.967, 11.752], [5.689, 4.797, 7.162], [10.517, 5.163, 16.432], [2.621, 10.382, 5.853], [6.006, 6.187, 7.934], [9.541, 4.578, 6.257], [8.461, 1.982, 6.762], [4.302, 7.455, 11.121], [5.73, 5.987, 9.49], [10.372, 7.442, 9.02], [9.264, 9.726, 7.036], [4.282, 3.449, 12.392], [9.425, 1.077, 16.338], [1.624, 3.633, 6.862], [7.64, 0.695, 13.037], [0.428, 9.464, 14.69], [5.227, 0.574, 5.6], [9.237, 5.728, 11.84], [0.638, 4.596, 5.998], [2.796, 3.054, 11.888], [5.017, 7.252, 7.213], [1.946, 9.766, 15.115], [3.992, 8.748, 12.025], [9.304, 4.631, 7.89], [4.519, 5.859, 5.064], [5.155, 7.275, 5.587], [0.322, 10.137, 7.081], [8.271, 7.531, 13.516], [5.108, 9.952, 11.962], [6.736, 7.377, 5.203], [2.389, 2.471, 17.872], [4.384, 8.617, 5.166], [4.37, 9.854, 7.712], [0.275, 9.342, 13.069], [9.632, 3.466, 10.332], [9.471, 4.133, 11.849], [8.979, 3.137, 5.74], [4.432, 8.269, 13.562], [10.008, 3.449, 8.775], [5.285, 2.207, 11.906], [8.26, 3.296, 12.456], [3.889, 2.749, 22.114], [2.101, 6.272, 19.491], [9.133, 1.338, 21.628], [3.892, 1.376, 23.588], [2.142, 3.867, 21.812], [3.891, 5.227, 19.871], [0.391, 2.752, 22.109], [7.287, 2.456, 19.97], [5.684, 1.024, 19.491], [9.394, 0.066, 17.708], [5.638, 1.338, 21.628], [3.887, 6.636, 23.559], [5.521, 9.907, 18.074], [0.375, 7.773, 20.013], [7.543, 0.045, 19.467], [2.144, 9.123, 21.8], [5.755, 6.235, 19.431], [3.879, 2.502, 20.032], [7.39, 4.197, 23.632], [0.295, 5.262, 19.326], [3.886, 4.194, 23.634], [0.393, 8.007, 22.08], [5.638, 5.345, 23.198], [9.138, 3.864, 21.817], [9.201, 7.775, 18.047], [3.896, 9.433, 23.618], [9.143, 0.082, 23.206], [0.351, 9.11, 18.407], [5.638, 3.864, 21.822], [0.392, 4.197, 23.627], [7.393, 8.003, 22.084], [3.92, 3.75, 18.469], [0.389, 6.636, 23.552], [5.635, 6.592, 21.606], [6.144, 7.295, 17.61], [9.159, 6.417, 19.557], [5.647, 9.121, 21.803], [2.142, 6.596, 21.602], [10.555, 8.055, 15.458], [5.48, 2.317, 17.921], [7.387, 1.379, 23.589], [0.394, 9.434, 23.618], [0.392, 1.378, 23.579], [9.134, 1.426, 19.523], [3.894, 8.004, 22.082], [7.387, 6.637, 23.56], [7.226, 3.575, 17.699], [3.824, 0.034, 19.806], [2.381, 5.027, 17.808], [1.804, 2.138, 14.147], [9.134, 6.593, 21.602], [7.396, 9.434, 23.623], [7.608, 5.228, 19.144], [2.071, 10.252, 17.949], [0.322, -0.001, 19.807], [2.141, 5.345, 23.19], [6.654, 6.486, 11.874], [7.387, 2.75, 22.115], [0.506, 2.517, 19.921], [7.407, 9.028, 18.071], [9.14, 5.344, 23.193], [3.973, 7.71, 19.82], [7.312, 7.712, 19.905], [5.645, 0.082, 23.207], [2.146, 1.34, 21.626], [0.504, 3.728, 17.706], [9.142, 9.122, 21.801], [2.145, 0.082, 23.204], [9.124, 3.124, 18.345], [2.098, 1.19, 19.505], [3.69, 9.068, 18.383], [5.498, 4.848, 17.947], [1.877, 6.584, 15.884], [6.761, 2.586, 14.221], [7.609, 8.871, 16.152], [5.298, 0.732, 14.893], [0.161, 2.087, 16.568], [3.194, 1.191, 15.546], [7.488, 4.486, 16.027], [8.661, 1.082, 11.1], [5.294, 7.384, 16.505], [7.959, 1.768, 16.314], [6.653, 9.535, 14.118], [1.905, 7.727, 18.073], [3.507, 6.233, 14.372], [4.581, 3.466, 13.966], [6.696, 0.755, 10.216], [9.802, 0.087, 15.11], [4.052, 7.874, 16.704], [0.945, 1.123, 11.862], [8.531, 6.625, 15.642], [4.472, 7.112, 14.331]]}, "run_times": ["melt and quench of 2 cells with the learned potential PET-MAD, 64 runs (164 atoms): 2,073 to 5,187 s each on 4 vCPUs (AMD EPYC, Intel Xeon).", "r²SCAN relaxation, 127 runs (164 atoms): 141 to 1,256 s each on 16 vCPUs (AMD EPYC, Intel Xeon).", "HSE06 single point, 4 runs (164 atoms): 614 to 1,033 s each on 16 vCPUs (Intel Xeon)."]}